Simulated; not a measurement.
{"formula": "Sr2CuAu4Zn3", "space_group": "P-4m2", "property": "optical response and colour of a metal", "method": {"name": "r²SCAN", "program": "dft", "known_error": "In our tests on 21 metals, its reflectance near 633 nm missed the measured one by 4 percentage points in the median, but by 19 to 28 in copper, TiN and AuAl₂, and in an earlier test by 38 in VN."}, "notes": ["The spectrum is that of independent particles, without local fields or spin–orbit coupling. The free electrons' damping isn't calculated, but taken as 0.1 eV. The transitions between bands are smeared by 0.1 eV, and their lifetimes, which would smooth peaks and dips, are left out.", "A reflectance is a flat surface's at normal incidence, and the colour is that of its mirror reflection in daylight. They and ε are means over polarisations. The film is free-standing and has that mean ε, and the sunlight is AM1.5G. The sphere is far smaller than the wavelength, and a value for a range is a mean over photon energy.", "r²SCAN puts the filled d bands of Au too high, so any transitions from them begin too low, in a true metal by some tenths of an eV.", "The lowest plasmon is taken as the first energy at which ε₁ rises through zero with an ε₂ under 2, or under 5 if that zero is sharp. The strongest peak of energy loss can lie far higher. Over 8 eV ε₁ often grazes zero, so the plasmon can be many eV wide, and another zero could have counted. Its energy hasn't been tested against measurement."], "values": {"unscreened_plasma_energy_of_free_electrons_eV": 5.39, "least_unscreened_plasma_energy_over_polarisations_eV": 4.24, "polarisation_of_plasmon_and_onset": "across c", "lowest_plasmon_eV": 8.41, "interband_onset_eV": null, "reflectance_percent": {"450 nm": 66, "550 nm": 73, "633 nm": 70, "650 nm": 72}, "permittivity_at_633_nm": {"ε1": -13, "ε2": 14}, "interband_ε2": {"0.5 eV": 66, "0.75 eV": 33, "1 eV": 35, "1.25 eV": 27, "1.5 eV": 22, "2 eV": 14, "3 eV": 5.3, "5 eV": 4.3}, "plasmonic_quality_−ε1/ε2_at_633_nm": 0.91, "colour_CIELAB": {"L*": 88, "a*": -3, "b*": 4, "C*": 5}, "sunlight_absorbed_by_an_opaque_piece_percent": 27, "daylight_through_a_10_nm_film_percent": 30, "width_of_hyperbolic_range_eV": 0.0, "absorption_of_a_small_sphere_in_water_um2_per_um3": {"400 to 700 nm": 24, "700 to 1350 nm": 4.2}, "mean_interband_ε2_from_800_to_2500_nm": 33}, "structure": {"cell": {"a": 4.564, "c": 10.058}, "sites": [["Sr", "2g", 0, 0.5, 0.2475], ["Cu", "1a", 0, 0, 0], ["Au", "1c", 0.5, 0.5, 0.5], ["Au", "1d", 0, 0, 0.5], ["Au", "2g", 0, 0.5, 0.8762], ["Zn", "1b", 0.5, 0.5, 0], ["Zn", "2g", 0, 0.5, 0.6235]], "relaxed_in": "r²SCAN", "starting_structure": "a calculated one from the Alexandria database"}, "ground_state": {"method": "r²SCAN", "program": "dft", "energy_above_hull_meV_per_atom": 43, "magnetic_order": "none"}, "notes_on_the_results": {"notes": ["The free electrons' plasma energy is 5.39 eV (5.9 across c and 4.2 along c). The plasmon is given for light polarised across c, where the crystal conducts best. That polarisation's ε₁ first rises through zero at 4.51 eV, but with an ε₂ of 3.3 that is too damped to count as a plasmon. With such a loss a zero counts only if its width is under a fifth of its energy, and this one's width is 3.98 eV. The lowest zero that is sharp, or has little loss, is the plasmon at 8.41 eV. By axis, the lowest plasmons are: none under 8 eV (a zero at 4.51 eV is too damped) across c and 4.24 eV along c.", "Up to 8 eV, the mean ε₂ of the transitions between bands has a local peak of 4.5 at 5.6 eV. For light polarised across c, the ε₂ of the transitions between bands is already over 1 at 0.3 eV, the lowest energy that is looked at, so no onset is given. A clear window, in which it stays under 1 just above the plasmon, is looked for only where the plasmon lies under 5 eV.", "At 633 nm, depending on the polarisation, it reflects 72% across c and 68% along c, a contrast of 4 points.", "Between 0.5 and 5 eV, a small sphere of it in water absorbs with its most prominent peak at 3.80 eV, where its cross-section for each volume is 129 μm² per μm³ and ε is −2.9 + 2.9i for the polarisation that absorbs most. The sphere's plasmon needs ε₁ near −3.5 and a small ε₂.", "From 4.25 eV to 4.50 eV, ε₁ is negative for one polarisation and positive for another, and that is the widest of several such stretches. But to count as hyperbolic it has to be larger in size than ε₂ in both, and no such range is 0.05 eV wide. Within that stretch it comes nearest at 4.30 eV, where ε is −0.58 + 2.9i across c and 0.43 + 2.3i along c."]}, "run_times": {"this_property": ["r²SCAN single point with independent-particle optics (10 atoms, 294 k-points, 147-point k-mesh for the optics, 149 bands, k·p interpolation between the k-points): 2.1 min on 4 vCPUs (AMD EPYC)."]}}